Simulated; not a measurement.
{"formula": "HfTi4Nb2", "space_group": "R-3m", "property": "magnetic moments under pressure", "method": {"name": "r²SCAN, from cells of slightly less and more volume with the shape and atoms relaxed, at 0 K", "program": "dft", "known_error": "In our tests of r²SCAN on three strongly magnetic metals, the net moment's fall with pressure was within 12% of the measured one in two of them, but three times too small in YFe₂, and in 29 crystals whose d ln m/d ln V was 1 or more, another meta-GGA found no magnetic order in half, and typically differed by a factor of two in the rest."}, "notes": ["The values leave out spin–orbit coupling.", "The remaining notes are on the crystal's structure and ground state.", "r²SCAN can give a metal moments that are too large, or that the real one lacks, and can choose the wrong order."], "structure": {"cell": {"a": 4.672, "c": 20.427}, "sites": [["Hf", "3a", 0, 0, 0], ["Ti", "6c", 0, 0, 0.2833], ["Ti", "6c", 0, 0, 0.4289], ["Nb", "6c", 0, 0, 0.1473]], "relaxed_in": "r²SCAN", "starting_structure": "a calculated one from the Alexandria database"}, "values": {"log_moment_slope_with_log_volume": 2.25, "hydrostatic_bulk_modulus_GPa": 114}, "ground_state": {"method": "r²SCAN", "program": "dft", "energy_above_hull_meV_per_atom": 81, "magnetic_order": "antiferromagnetic"}, "notes_on_the_results": {"notes": ["With 2% less and more volume (steps of 0.02 in ln V), and the shape and atoms relaxed, in the same magnetic order, the pressure changes by +2.37 and −2.21 GPa, which is a bulk modulus of 114 GPa. Each 1% of volume changes a by 0.33% and c by 0.34%.", "The integral of the spin density's size, which is 0.85 μB per atom, changes by −4.50% when squeezed and by +4.49% when stretched, so d ln m/d ln V is 2.25."]}, "run_times": {"this_property": ["r²SCAN relaxation in a fixed cell, 5 runs (14 atoms, 432 k-points, spin-polarised): from 59 s (2 steps) to 2.0 min (4 steps) on 16 vCPUs (Intel Xeon), summing to 7.2 min."]}}